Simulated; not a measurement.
{"formula": "Al4GeO8", "space_group": "C2/m", "property": "surface energy and band edges", "of": {"face": "(7 1 -1)", "termination": "Al4GeO8, with Al4GeO8 at 1.35 Å beneath it as cut"}, "method": {"name": "r²SCAN on a slab, with HSE06 for the band edges that are marked so", "program": "dft", "known_error": "In our tests on ten faces, ionisation energies were on average 0.4 eV off in HSE06 and 0.8 in r²SCAN, and up to 1.1 and 1.7 too low (MgO), and seven faces' affinities 0.3 and 0.4 eV off on average, and up to 0.9 and 1.2; the surface energy is untested."}, "notes": ["The cut parts groups that share a corner in the crystal, and leaves the bridging O on only one of them. Such a face may bond again in a way that wasn't found, and lie much lower.", "The band edges are the crystal's own, and leave out the face's states in the gap.", "The cut breaks 12.6 Al–O (1.74 to 1.99 Å) and 4.2 Ge–O (1.84 to 1.93 Å) bonds per nm², for the two new faces together.", "The slab is bare and stoichiometric. A learned potential (PET-OMat) chose its cut and starting positions, from which r²SCAN relaxed it, with its middle held. A reconstruction may have been missed.", "The remaining notes are on the crystal's structure and ground state.", "The gap in r²SCAN is typically 20 to 30% too narrow, by our tests."], "caution": "Some of these results are doubtful; see the notes after them.", "values": {"surface_energy_J_per_m2": 1.87, "ionisation_energy_eV": 8.52, "electron_affinity_eV": 3.71, "ionisation_energy_hse06_eV": 9.39, "electron_affinity_hse06_eV": 3.43, "gap_at_face_eV": 3.45, "filled_surface_states_above_valence_top_eV": 1.21, "empty_surface_states_below_conduction_bottom_eV": 0.14, "tensile_surface_stress_averaged_over_directions_N_per_m": -1.2, "outer_atoms_move_out_from_slab_middle_A": {"O": {"least": -0.1, "greatest": 0.69}, "Al": {"least": -0.36, "greatest": -0.12}, "Ge": -0.14}}, "structure": {"cell": {"a": 11.731, "b": 2.911, "c": 9.144, "beta": 124.61}, "sites": [["Al", "4i", 0.2396, 0, 0.6357], ["Al", "4i", 0.4622, 0, 0.2856], ["Ge", "2a", 0, 0, 0], ["O", "4i", 0.1072, 0, 0.69], ["O", "4i", 0.1651, 0, 0.2205], ["O", "4i", 0.3557, 0, 0.5403], ["O", "4i", 0.4386, 0, 0.0773]], "relaxed_in": "r²SCAN", "starting_structure": "a calculated one, made by putting other elements into a structure from the Materials Project or the Crystallography Open Database and relaxing it with the learned potential PET-OMat", "slab": {"atoms": 156, "thickness_A": 16.2, "surface_cell": {"a": 9.6, "b": 10.49, "gamma": 71.5}}}, "ground_state": {"method": "r²SCAN", "program": "dft", "energy_above_hull_meV_per_atom": 16, "magnetic_order": "none"}, "notes_on_the_results": {"notes": ["The face's states suggest that broken Ge–O bonds are left dangling, and a face that rebonds can have a far lower energy and other band edges.", "The surface stress isn't converged with thickness: a thinner slab gives -1.4 N/m."]}, "run_times": {"this_property": ["The learned potential PET-OMat, first guess at the structure, which DFT may not use (13 atoms): 10 s on 4 vCPUs (Intel Xeon).", "The learned potential PET-OMat, screening and relaxations of candidate slabs, 3 runs (at most 128 atoms): from 76 s (1 face) to 7.4 min (14 faces) on 16 vCPUs, summing to 10 min.", "r²SCAN relaxation in a fixed cell (26 atoms, 18 k-points, cell with vacuum, 4 steps): 24 s on 4 vCPUs (Intel Xeon Platinum 8124M).", "r²SCAN relaxation in a fixed cell, 5 runs (cell with vacuum): from 8 s (26 atoms, 18 k-points, 5 steps) to 57 s (156 atoms, 4 k-points, 6 steps) on 16 vCPUs (AMD EPYC), summing to 2.1 min.", "r²SCAN single point, 7 runs: from 10 s (26 atoms, 10 k-points, cell with vacuum) to 26 s (26 atoms, 21 k-points, cell with vacuum) on 4 vCPUs, summing to 1.7 min.", "r²SCAN single point, 5 runs (cell with vacuum): from 9 s (39 atoms, 28 k-points) to 43 s (156 atoms, 6 k-points) on 16 vCPUs (AMD EPYC), summing to 2.0 min.", "r²SCAN single point with band energies, 3 runs (cell with vacuum): from 19 s (39 atoms, 21 k-points, bands at 44 k-points) to 89 s (156 atoms, 6 k-points, bands at 14 k-points) on 16 vCPUs (AMD EPYC), summing to 2.1 min.", "r²SCAN single point with band energies, 2 runs (13 atoms, bands at 1 k-point): 7 s (48 k-points) and 8 s (81 k-points) on 4 vCPUs (Intel Xeon).", "HSE06 single point with band energies (13 atoms, 48 k-points, bands at 1 k-point): 11 s on 16 vCPUs (AMD EPYC).", "HSE06 single point, 2 runs (26 atoms, 10 k-points, cell with vacuum): 53 to 91 s each on 16 vCPUs (AMD EPYC).", "HSE06 single point (104 atoms, 4 k-points, cell with vacuum): 23 min on 32 vCPUs (AMD EPYC).", "Together these used 17 vCPU-hours.", "These runs were for 3 cuts of its faces together."]}}